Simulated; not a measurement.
{"formula": "Cs2CuCl4", "space_group": "Pnma", "property": "relaxed structure and ground state", "method": {"name": "rev-vdW-DF2", "program": "VASP 6.6.1", "in_general": "The crystal is relaxed with density functional theory in VASP, a plane-wave PAW code, using rev-vdW-DF2, a nonlocal van der Waals functional, with spin. DFT starts from a learned potential's guess (PET-MAD or PET-OMat) where that lies near the starting structure, and from the starting structure too where the guess goes far. A few collinear magnetic orders are tried wherever a moment survives, and the relaxation keeps the starting symmetry unless such an order lowers it. All this is at 0 K, for perfectly ordered crystals, without zero-point energy, spin–orbit coupling or a Hubbard U. VASP gives the energies, forces and stresses, and our own optimiser moves the atoms and the cell, with the stress corrected for the finite cutoff."}, "structure": {"cell": {"a": 9.727, "b": 7.529, "c": 12.236}, "sites": [["Cs", "4c", 0.0107, 0.25, 0.1698], ["Cs", "4c", 0.1322, 0.25, 0.6054], ["Cu", "4c", 0.2299, 0.25, 0.9185], ["Cl", "4c", 0.002, 0.25, 0.8774], ["Cl", "4c", 0.3499, 0.25, 0.0769], ["Cl", "8d", 0.2088, 0.0188, 0.3582]], "relaxed_in": "rev-vdW-DF2", "starting_structure": "a measured one from the Crystallography Open Database", "before_relaxation": {"space_group": "Pnma", "cell": {"a": 9.76, "b": 7.609, "c": 12.397}, "sites": [["Cs", "4c", 0.0056, 0.25, 0.1748], ["Cs", "4c", 0.134, 0.25, 0.6032], ["Cu", "4c", 0.2305, 0.25, 0.9181], ["Cl", "4c", 0.0054, 0.25, 0.8812], ["Cl", "4c", 0.343, 0.25, 0.0751], ["Cl", "8d", 0.2063, 0.0112, 0.3556]]}}, "values": {"volume_Å3_per_atom": 32.0, "density_g_per_cm3": 3.49, "formation_energy_eV_per_atom": -1.553, "band_gap_eV": 0.31, "least_direct_gap_eV": 0.31, "magnetic_order": "antiferromagnetic", "net_spin_moment_μB_per_formula_unit": 0.0, "largest_atomic_spin_moment_μB": 0.49}, "measured": ["Measured at an unlisted temperature: a = 9.760 Å, b = 7.609 Å and c = 12.397 Å (McGinnety, Journal of the American Chemical Society 94, 8406, 1972; COD 4124510). The relaxed volume is 2.7% smaller. In the measured cell, the relaxed fractional coordinates put every atom within 0.08 Å of its measured place."], "notes_on_the_results": {"notes": ["Relaxed Cs₂CuCl₄: space group Pnma, 28 atoms in the primitive cell, 32.00 Å³ per atom, 3.49 g/cm³", "Neighbours: Cs1 has 9 Cl at 3.43 to 3.81 Å and 1 Cu at 3.74 Å. Cs2 has 11 Cl at 3.54 to 4.01 Å and 2 Cu at 3.92 and 3.95 Å. Cu has 4 Cl (2 at 2.23, 1 at 2.26 and 1 at 2.27 Å) [CuCl₄, with angles of 98, 101, 130 and 134°]. Cl1 has 1 Cu at 2.27 Å and 5 Cs at 3.56 to 3.81 Å. Cl2 has 1 Cu at 2.26 Å and 5 Cs at 3.47 to 3.78 Å. Cl3 has 1 Cu at 2.23 Å and 5 Cs at 3.43 to 4.01 Å.", "DFT ends in this structure both from the starting structure and from a learned potential's guess.", "Formation energy: −1.553 eV per atom, from bcc Cs (space group Im-3m), fcc Cu (space group Fm-3m) and Cl₂ molecules.", "Magnetism: antiferromagnetic, with no net moment. Spins are opposed in all of the Cu–Cu pairs at 6.18 Å and in none at 6.38 Å. The spins form alternating (010) layers, 3.8 Å apart. The moments within atomic spheres, whose radii are about 0.4 of each atom's shortest bond and so grow with it, are Cu ±0.49, Cl1 ±0.08, Cl2 ±0.09, Cl3 ±0.09 μB. With these spins parallel, the net moment is 1.00 μB per formula unit, which counts the spin outside the spheres too.", "No state is clearly lower than this one, of those found from ten collinear starts. On the structure relaxed from parallel spins, rougher runs with fewer k-points give the states these energies in meV per Cu, by the share of Cu–Cu pairs that are opposed: half at 6.18 Å and all at 6.38 Å, −1.9; half at 6.18 Å and none at 6.38 Å, −1.7; half at 6.18 Å and half at 6.38 Å, −1.6; this order (all at 6.18 Å and none at 6.38 Å), −1.0; parallel, 0. With the full k-points, and relaxed only where that promised a gain, this state lies 1.0 meV per Cu below parallel spins. Relaxing this order promised next to no gain, so its structure is the one to which the parallel start relaxed. The list leaves out further states, from −0.9 up.", "Band gap (rev-vdW-DF2): 0.31 eV, direct, at Γ. The valence bands are as high at the zone-boundary point k = (0, 0, 0.5), to within 0.01 eV. Here k is in the reciprocal axes of the conventional cell."]}, "run_times": {"this_calculation": ["The learned potential PET-MAD, first guess at the structure, which DFT may not use (28 atoms): 10 s on 4 vCPUs (AMD EPYC).", "VASP, rev-vdW-DF2 single point, 20 runs: from 83 s (28 atoms, 12 k-points, light settings) to 25 min (56 atoms, 18 k-points, spin-polarised) on 32 vCPUs, summing to 2.6 h.", "The learned potential PET-OMat, finite-difference Hessian to precondition DFT's relaxation, 2 runs (28 atoms): 11 to 15 s each on 4 vCPUs (AMD EPYC).", "VASP, rev-vdW-DF2 relaxation, 2 runs (28 atoms, spin-polarised): 12 min (8 k-points, 4 steps) and 50 min (24 k-points, 9 steps) on 32 vCPUs.", "VASP, rev-vdW-DF2 single point with band energies (28 atoms, 36 k-points, bands at 74 k-points, spin-polarised): 20 min on 32 vCPUs (Intel Xeon).", "Together these used 128 vCPU-hours."]}}